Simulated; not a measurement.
{"series": "Core levels after adsorption of acetone on hydroxylated SiO₂", "what_changes": "its form and face", "about": "These values are gathered from the members' own records, and the series may have further members that aren't given here. A pair of members is compared in the methods that have both. The methods disagree on it if two put it in opposite orders, each by more than any stated margin, and it's otherwise too close to tell if one is within that margin. Signs are counted likewise. A percentage is null where the mean size is within the margin. Agreement between methods doesn't show that they're right.", "quantities": [{"quantity": "O 1s binding energy from the clean face's vacuum level, in eV", "methods_and_checks": ["Plane-wave PAW DFT in VASP 6.6.1, as the difference of total energies with and without a core hole, corrected on a surface for the hole's periodic images. Each functional takes the same structure, which r²SCAN+rVV10 in our DFT code relaxed, mostly from a learned potential's proposal. Each element's binding energies are tied to one measured line, so the functionals' agreement on their size shows little, and it's their changes between members that test them. The runs have a frozen core, and on our test molecules r²SCAN's 2p shifts of Al, Si, P and S were on average 6 to 7% larger than all-electron PySCF's, by up to 0.6 eV, and some metals' were off by as large a share or more. A small shift whose initial- and final-state parts nearly cancel can be off by a larger one. A member with unlike atoms of an element gives the sort that its note names. Unless the quantity names an element, that atom can be of another element from one member to the next, as the one that binds comes first. Outside metals each face has its own zero, its vacuum level, so a change of binding energy between faces includes that of their potentials, and spectra wouldn't show it as it stands. Members can differ in their site and coverage, and their own records have the known errors."], "members": [{"member": "α-cristobalite SiO₂(101) with 4.9 single silanols per nm²", "note": "1s of O in acetone (which has no bond to the surface), bonded to C; its sort is unchecked against measurements", "r²SCAN": 538.4, "HSE06": 538.4, "PBEsol": 538.46}, {"member": "amorphous SiO₂ with 4.1 OH per nm²", "note": "1s of O in acetone (which has no bond to the surface), bonded to C; its sort is unchecked against measurements", "r²SCAN": 538.54, "HSE06": 538.53, "PBEsol": 538.6}], "agreement": {"margin": 0.1, "all methods": {"on_each_member's_sign": {"agree": 2, "disagree": 0}, "on_each_pair's_order": {"agree": 1, "disagree": 0}}, "HSE06 against r²SCAN": {"on_each_member's_sign": {"agree": 2, "disagree": 0}, "on_each_pair's_order": {"agree": 1, "disagree": 0}, "mean_difference": -0.005, "mean_absolute_difference_as_percent_of_the_mean_size": 0.0, "mean_absolute_difference_in_changes_between_members_as_percent_of_their_mean_size": 7.1}, "PBEsol against r²SCAN": {"on_each_member's_sign": {"agree": 2, "disagree": 0}, "on_each_pair's_order": {"agree": 1, "disagree": 0}, "mean_difference": 0.06, "mean_absolute_difference_as_percent_of_the_mean_size": 0.0, "mean_absolute_difference_in_changes_between_members_as_percent_of_their_mean_size": 0.0}}}, {"quantity": "shift from free acetone's O bonded to C, in eV", "methods_and_checks": ["Plane-wave PAW DFT in VASP 6.6.1, as the difference of total energies with and without a core hole, corrected on a surface for the hole's periodic images. Each functional takes the same structure, which r²SCAN+rVV10 in our DFT code relaxed, mostly from a learned potential's proposal. Each element's binding energies are tied to one measured line, so the functionals' agreement on their size shows little, and it's their changes between members that test them. The runs have a frozen core, and on our test molecules r²SCAN's 2p shifts of Al, Si, P and S were on average 6 to 7% larger than all-electron PySCF's, by up to 0.6 eV, and some metals' were off by as large a share or more. A small shift whose initial- and final-state parts nearly cancel can be off by a larger one. A member with unlike atoms of an element gives the sort that its note names. Unless the quantity names an element, that atom can be of another element from one member to the next, as the one that binds comes first. Outside metals each face has its own zero, its vacuum level, so a change of binding energy between faces includes that of their potentials, and spectra wouldn't show it as it stands. Members can differ in their site and coverage, and their own records have the known errors."], "members": [{"member": "α-cristobalite SiO₂(101) with 4.9 single silanols per nm²", "note": "1s of O in acetone (which has no bond to the surface), bonded to C; counted from free acetone's O bonded to C; its sort is unchecked against measurements", "r²SCAN": 0.62, "HSE06": 0.6, "PBEsol": 0.58}, {"member": "amorphous SiO₂ with 4.1 OH per nm²", "note": "1s of O in acetone (which has no bond to the surface), bonded to C; counted from free acetone's O bonded to C; its sort is unchecked against measurements", "r²SCAN": 0.76, "HSE06": 0.74, "PBEsol": 0.72}], "agreement": {"margin": 0.1, "all methods": {"on_each_member's_sign": {"agree": 2, "disagree": 0}, "on_each_pair's_order": {"agree": 1, "disagree": 0}}, "HSE06 against r²SCAN": {"on_each_member's_sign": {"agree": 2, "disagree": 0}, "on_each_pair's_order": {"agree": 1, "disagree": 0}, "mean_difference": -0.02, "mean_absolute_difference_as_percent_of_the_mean_size": 2.9, "mean_absolute_difference_in_changes_between_members_as_percent_of_their_mean_size": 0.0}, "PBEsol against r²SCAN": {"on_each_member's_sign": {"agree": 2, "disagree": 0}, "on_each_pair's_order": {"agree": 1, "disagree": 0}, "mean_difference": -0.04, "mean_absolute_difference_as_percent_of_the_mean_size": 5.8, "mean_absolute_difference_in_changes_between_members_as_percent_of_their_mean_size": 0.0}}}, {"quantity": "C 1s binding energy from the clean face's vacuum level, in eV", "methods_and_checks": ["Plane-wave PAW DFT in VASP 6.6.1, as the difference of total energies with and without a core hole, corrected on a surface for the hole's periodic images. Each functional takes the same structure, which r²SCAN+rVV10 in our DFT code relaxed, mostly from a learned potential's proposal. Each element's binding energies are tied to one measured line, so the functionals' agreement on their size shows little, and it's their changes between members that test them. The runs have a frozen core, and on our test molecules r²SCAN's 2p shifts of Al, Si, P and S were on average 6 to 7% larger than all-electron PySCF's, by up to 0.6 eV, and some metals' were off by as large a share or more. A small shift whose initial- and final-state parts nearly cancel can be off by a larger one. A member with unlike atoms of an element gives the sort that its note names. Unless the quantity names an element, that atom can be of another element from one member to the next, as the one that binds comes first. Outside metals each face has its own zero, its vacuum level, so a change of binding energy between faces includes that of their potentials, and spectra wouldn't show it as it stands. Members can differ in their site and coverage, and their own records have the known errors."], "members": [{"member": "α-cristobalite SiO₂(101) with 4.9 single silanols per nm²", "note": "1s of C in acetone (which has no bond to the surface), bonded to O and 2 C; its own record has a doubt; its sort is unchecked against measurements. Its energy was slow to settle, probably as electrons drifted into a level that the hole pulls down, so every functional's value may include some or all of that transfer.", "HSE06": 294.32, "PBEsol": 294.03}, {"member": "amorphous SiO₂ with 4.1 OH per nm²", "note": "1s of C in acetone (which has no bond to the surface), bonded to O and 2 C; its own record has a doubt; its sort is unchecked against measurements. Its energy was slow to settle, probably as electrons drifted into a level that the hole pulls down, so every functional's value may include some or all of that transfer.", "HSE06": 294.43, "PBEsol": 294.15}]}, {"quantity": "shift from free acetone's C bonded to O and 2 C, in eV", "methods_and_checks": ["Plane-wave PAW DFT in VASP 6.6.1, as the difference of total energies with and without a core hole, corrected on a surface for the hole's periodic images. Each functional takes the same structure, which r²SCAN+rVV10 in our DFT code relaxed, mostly from a learned potential's proposal. Each element's binding energies are tied to one measured line, so the functionals' agreement on their size shows little, and it's their changes between members that test them. The runs have a frozen core, and on our test molecules r²SCAN's 2p shifts of Al, Si, P and S were on average 6 to 7% larger than all-electron PySCF's, by up to 0.6 eV, and some metals' were off by as large a share or more. A small shift whose initial- and final-state parts nearly cancel can be off by a larger one. A member with unlike atoms of an element gives the sort that its note names. Unless the quantity names an element, that atom can be of another element from one member to the next, as the one that binds comes first. Outside metals each face has its own zero, its vacuum level, so a change of binding energy between faces includes that of their potentials, and spectra wouldn't show it as it stands. Members can differ in their site and coverage, and their own records have the known errors."], "members": [{"member": "α-cristobalite SiO₂(101) with 4.9 single silanols per nm²", "note": "1s of C in acetone (which has no bond to the surface), bonded to O and 2 C; counted from free acetone's C bonded to O and 2 C; its own record has a doubt; its sort is unchecked against measurements. Its energy was slow to settle, probably as electrons drifted into a level that the hole pulls down, so every functional's value may include some or all of that transfer.", "HSE06": 0.49, "PBEsol": 0.33}, {"member": "amorphous SiO₂ with 4.1 OH per nm²", "note": "1s of C in acetone (which has no bond to the surface), bonded to O and 2 C; counted from free acetone's C bonded to O and 2 C; its own record has a doubt; its sort is unchecked against measurements. Its energy was slow to settle, probably as electrons drifted into a level that the hole pulls down, so every functional's value may include some or all of that transfer.", "HSE06": 0.59, "PBEsol": 0.45}]}, {"quantity": "shift from free acetone's C bonded to 3 H and C, in eV", "methods_and_checks": ["Plane-wave PAW DFT in VASP 6.6.1, as the difference of total energies with and without a core hole, corrected on a surface for the hole's periodic images. Each functional takes the same structure, which r²SCAN+rVV10 in our DFT code relaxed, mostly from a learned potential's proposal. Each element's binding energies are tied to one measured line, so the functionals' agreement on their size shows little, and it's their changes between members that test them. The runs have a frozen core, and on our test molecules r²SCAN's 2p shifts of Al, Si, P and S were on average 6 to 7% larger than all-electron PySCF's, by up to 0.6 eV, and some metals' were off by as large a share or more. A small shift whose initial- and final-state parts nearly cancel can be off by a larger one. A member with unlike atoms of an element gives the sort that its note names. Unless the quantity names an element, that atom can be of another element from one member to the next, as the one that binds comes first. Outside metals each face has its own zero, its vacuum level, so a change of binding energy between faces includes that of their potentials, and spectra wouldn't show it as it stands. Members can differ in their site and coverage, and their own records have the known errors."], "members": [{"member": "α-cristobalite SiO₂(101) with 4.9 single silanols per nm²", "note": "1s of C in acetone (which has no bond to the surface), bonded to 3 H and C; counted from free acetone's C bonded to 3 H and C; its sort is unchecked against measurements", "r²SCAN": 0.05, "HSE06": 0.04, "PBEsol": -0.01}, {"member": "amorphous SiO₂ with 4.1 OH per nm²", "note": "1s of C in acetone (which has no bond to the surface), bonded to 3 H and C; counted from free acetone's C bonded to 3 H and C; its sort is unchecked against measurements", "r²SCAN": -0.08, "HSE06": -0.1, "PBEsol": -0.14}], "agreement": {"margin": 0.1, "all methods": {"on_each_member's_sign": {"agree": 0, "disagree": 0, "too_close_to_tell": 2}, "on_each_pair's_order": {"agree": 1, "disagree": 0}}, "HSE06 against r²SCAN": {"on_each_member's_sign": {"agree": 0, "disagree": 0, "too_close_to_tell": 2}, "on_each_pair's_order": {"agree": 1, "disagree": 0}, "mean_difference": -0.015, "mean_absolute_difference_as_percent_of_the_mean_size": null, "mean_absolute_difference_in_changes_between_members_as_percent_of_their_mean_size": 7.7}, "PBEsol against r²SCAN": {"on_each_member's_sign": {"agree": 0, "disagree": 0, "too_close_to_tell": 2}, "on_each_pair's_order": {"agree": 1, "disagree": 0}, "mean_difference": -0.06, "mean_absolute_difference_as_percent_of_the_mean_size": null, "mean_absolute_difference_in_changes_between_members_as_percent_of_their_mean_size": 0.0}}}]}